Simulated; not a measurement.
{"material": "amorphous Si₆₈Al₁₈P₁₄ oxide", "nominal_atomic_percent": {"Al": 6.04, "O": 66.44, "P": 4.7, "Si": 22.82}, "how_its_cells_were_made": "The learned potential PET-MAD-S 1.6 cooled 6 melts of about 100 atoms (starting temperature 4200 to 4500 K) at 92 to 99 K/ps, with its pressure corrected to DFT's, to 45% of their starting temperature, and then to 300 K in a few ps. VASP, in r²SCAN+rVV10 without spin, then relaxed each glass's atoms and volume at 0 K. Springs kept the hot anions from pairing. So fast a quench leaves more disorder than a real glass has, and the composition may really crystallise or unmix.", "cell": "Number 2 of 6. One cell's values scatter about the glass's.", "atoms_in_the_cell": {"Al": 7, "O": 69, "P": 5, "Si": 23}, "structure": {"method": "A learned potential's quench, last relaxed in r²SCAN+rVV10 by our DFT code.", "cubic_cell_side_angstrom": 11.51, "positions_angstrom": {"Al": [[8.02, 1.47, 11.37], [8.38, 9.84, 5.3], [3.61, 8.96, 8.41], [8.73, 11.36, 7.38], [11.4, 4.4, 9.89], [1.07, 6.69, 7.67], [3.44, 7.24, 5.87]], "O": [[9.6, 0.96, 8.23], [4.39, 5.78, 5.92], [5.1, 1.12, 9.03], [9.68, 0.69, 3.31], [4.92, 5.77, 10.63], [4.4, 10.75, 5.02], [6.59, 1.92, 7.24], [8.93, 2.81, 0.38], [7.19, 1.11, 3.72], [0.83, 3.17, 10.73], [3.38, 10.48, 9.24], [7.15, 11.29, 8.19], [2.95, 1.32, 4.11], [11.13, 4.1, 4.59], [6.67, 9.86, 5.63], [0.66, 5.64, 8.97], [3.12, 10.13, 0.47], [7.1, 6.47, 5.87], [6.6, 7.25, 9.56], [2.67, 7.73, 7.41], [11.42, 8.04, 7.61], [5.58, 7.93, 0.29], [10.43, 9.59, 10.58], [8.96, 9.58, 1.19], [2.51, 7.56, 4.49], [2.31, 7.95, 1.96], [3.64, 5.87, 2.6], [9.47, 7.42, 5.99], [8.91, 7.69, 8.52], [10.22, 3.46, 9.02], [9.26, 9.72, 6.9], [6.33, 4.06, 5.89], [0.55, 1.54, 8.66], [1.42, 9.35, 10.2], [0.04, 7.38, 11.3], [4.81, 8.26, 5.26], [8.25, 5.06, 1.65], [4.22, 7.86, 9.6], [4.83, 3.57, 8.12], [7.34, 1.83, 9.72], [1.21, 5.72, 6.14], [1.25, 5.66, 3.39], [5.49, 4.42, 1.37], [8.88, 5.89, 3.99], [5.0, 3.18, 10.72], [10.11, 5.08, 11.23], [9.19, 4.76, 6.26], [4.24, 3.4, 3.45], [2.86, 2.39, 9.33], [8.85, 2.58, 4.84], [7.89, 9.48, 10.24], [4.76, 9.69, 7.25], [0.65, 9.67, 1.16], [8.92, 9.29, 3.82], [2.19, 3.59, 4.87], [9.08, 0.2, 11.07], [6.83, 10.23, 2.55], [8.81, 7.2, 11.08], [7.62, 7.62, 2.37], [4.27, 2.47, 5.8], [2.63, 10.43, 3.01], [5.94, 5.42, 3.76], [4.89, 0.41, 2.7], [10.78, 2.59, 6.62], [1.77, 0.52, 10.77], [6.83, 0.99, 1.03], [8.59, 0.17, 5.56], [10.08, 6.81, 1.83], [7.28, 4.59, 10.87]], "P": [[3.4, 2.74, 4.55], [8.67, 1.15, 4.25], [5.18, 9.61, 5.8], [5.31, 7.31, 10.51], [6.59, 1.12, 8.61]], "Si": [[1.03, 4.88, 4.79], [10.0, 3.52, 5.59], [5.5, 3.05, 6.76], [8.04, 7.92, 9.86], [5.71, 4.52, 11.29], [8.65, 6.37, 2.49], [4.39, 2.6, 9.36], [2.47, 10.58, 10.53], [4.83, 4.84, 2.75], [0.25, 9.0, 11.23], [6.48, 0.3, 2.41], [8.63, 4.34, 0.25], [10.19, 6.69, 0.23], [2.2, 9.54, 1.68], [8.65, 6.11, 5.56], [2.41, 6.81, 3.1], [9.05, 10.16, 11.19], [8.07, 9.18, 2.45], [3.72, 11.4, 3.66], [10.64, 2.16, 8.19], [1.44, 1.91, 9.96], [9.88, 8.2, 7.35], [5.87, 5.54, 5.38]]}}, "density": {"method": "The volume that VASP's r²SCAN+rVV10 gave after the learned potential's quench.", "known_error": "It was 4% from the measured density (root mean square) in 45 oxide glasses and dense films.", "g_per_cm3": 2.28}, "thermal_conductivity": {"method": "Calculated by the harmonic theory of Allen and Feldman, in r²SCAN+rVV10 without spin, by our plane-wave PAW DFT code. That relaxed the cell's atoms again at its volume, to 0.003 eV/Å, and found its force constants by perturbation theory, at 500 eV and Γ. They were interpolated to 4×4×4 wavevectors, with the long-ranged forces of the Born charges. A mode's diffusivity sums its couplings to the others by the heat flux, and we gave that sum's delta function a Gaussian's standard deviation of 1.5 meV, which is four spacings of the lower half of the modes. The modes have Bose–Einstein statistics, and the structure is frozen at every temperature. Anharmonicity, the long free paths of sound waves, any electrons' heat and a film's interfaces are left out.", "known_error": "It usually reads low, and it failed its check on films. For about 55 bulk oxide glasses at room temperature, it gave a median 0.8 of the measured value, and 0.65 to 1.1 for eight in ten. About a quarter of those were measured as diffusivities, which we multiplied by our own heat capacities. For 19 oxide and nitride films the median was 0.8 too, but that range was 0.5 to 1.6, and it predicted the changes between one laboratory's films no better than assuming none. In–Zn and In–Ga–Zn oxides read 0.45 to 0.75, and no oxide of Hf or Zr could be checked. Other temperatures are nearly unchecked, and the cold values can be much lower still, as Si₃N₄'s was at 100 K.", "at_300_k_w_per_m_k": 0.837, "along_x_y_and_z_at_300_k_w_per_m_k": [0.755, 0.919, 0.837], "by_temperature_w_per_m_k": {"100 K": 0.425, "150 K": 0.583, "200 K": 0.695, "250 K": 0.776, "300 K": 0.837, "400 K": 0.922, "500 K": 0.977, "600 K": 1.01}}, "dielectric_response": {"method": "Perturbation theory in r²SCAN+rVV10 by our DFT code, on a shifted 2×2×2 mesh, with the ions' part from the harmonic modes at Γ. One soft mode can dominate that part in a cell.", "known_error": "These weren't themselves checked against measurements. In 356 oxide cells both constants were a median 2% above those of a method in VASP, whose static constant erred by about 25% against measured oxides. That one was 1.6 to 1.8 times too high for five of nine films with much La or Zr, and only 0.4 to 0.6 of the four highest measured constants, those of Nb₂O₅, SrTa₂O₆, LaLuO₃ and a bismuth borate.", "electronic_dielectric_constant": 2.19, "static_dielectric_constant": 4.48, "mean_born_charges_e": {"Al": 2.71, "O": -1.59, "P": 3.44, "Si": 3.19}}, "run_times": ["r²SCAN+rVV10 relaxation, perturbation theory with a field and Allen–Feldman sums in our DFT code (104 atoms): 424 s on 16 vCPUs (AMD EPYC)."]}